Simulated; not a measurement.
{"formula": "AlTaO4", "space_group": "C2/m", "property": "pair of antisites", "of": {"defect": "Al and Ta on each other's sites", "charge": 0}, "method": {"name": "r²SCAN supercell, relaxed in a fixed cell", "program": "dft", "known_error": "It wasn't checked against measurement; in seven tests a larger cell changed it by up to 0.34 eV, and may change it by more where the two atoms aren't neighbours or leave their sites."}, "notes": ["Two nearby atoms of unlike elements, from among Al and Ta, were exchanged in a supercell of 108 atoms that repeats every 11.3 Å, and all atoms were relaxed in the fixed cell.", "Only the neutral defect was calculated, though in a crystal with a gap a charged one may cost less.", "The values leave out spin–orbit coupling.", "The remaining notes are on the crystal's structure and ground state.", "A real form can lie above another if it is made at high pressure or temperature. DFT can also misrank two forms, as r²SCAN puts rutile above anatase, and hcp Co above bcc.", "In a wide-gap oxide of Ti, V, Nb, Ta, Mo or W, the gap in r²SCAN is typically 0 to 15% below the measured edge of absorption, by our tests."], "values": {"energy_to_exchange_two_nearby_atoms_eV": 2.16}, "structure": {"cell": {"a": 12.131, "b": 3.779, "c": 6.457, "beta": 107.69}, "sites": [["Al", "4i", 0.2009, 0, 0.3208], ["Ta", "4i", 0.1057, 0, 0.7334], ["O", "4i", 0.0576, 0, 0.3646], ["O", "4i", 0.1413, 0, 0.026], ["O", "4i", 0.2623, 0, 0.642], ["O", "4i", 0.3585, 0, 0.2974]], "relaxed_in": "r²SCAN", "starting_structure": "a measured one from the Crystallography Open Database"}, "ground_state": {"method": "r²SCAN", "program": "dft", "energy_above_hull_meV_per_atom": 7, "magnetic_order": "none"}, "notes_on_the_results": {"notes": ["The cheapest pair is Al–Ta (3.11 Å), whose exchange takes 2.16 eV.", "The mean distance to the atoms that were nearest to each site goes from 1.91 to 1.98 Å with Ta on Al's site (6 O, which end at 1.86 to 2.13 Å) and from 1.90 to 1.85 Å with Al on Ta's site (4 O, which end at 1.70 to 2.05 Å).", "The crystal's gap in r²SCAN is 4.67 eV, and the swap leaves 4.0 electrons in it, about 1.2 eV above the valence band, and 2.0 empty states in it, about 4.3 eV above the valence band. Further empty levels lie down to about 0.2 eV under the conduction band, and further filled levels lie up to about 0.1 eV above the valence band.", "A learned potential (PET-OMat) gave DFT its first guesses, and found no other low minimum by pushing the atoms around this pair, leaving aside any in which it goes back. Also relaxed: Al–Ta (3.21 Å), 0.37 eV higher.", "The remaining notes are on the crystal's structure and ground state.", "The crystal lies 7 meV per atom above another structure of this formula, a measured one (COD 9004254) in space group Pbcn."]}, "run_times": {"this_property": ["The learned potential PET-OMat, relaxations of a supercell with an antisite pair (108 atoms, 2 defect positions): 86 s on 16 vCPUs (Intel Xeon).", "r²SCAN relaxation in a fixed cell, 3 runs (108 atoms, 6 k-points): from 37 s (5 steps) to 43 s (6 steps) on 16 vCPUs (AMD EPYC), summing to 2.0 min.", "r²SCAN single point, 5 runs (108 atoms): from 43 s (6 k-points, spin-polarised) to 1.7 min (16 k-points) on 16 vCPUs (AMD EPYC), summing to 4.8 min.", "r²SCAN single point, 2 runs (12 atoms): 7 s (144 k-points) and 8 s (54 k-points) on 4 vCPUs (AMD EPYC).", "Together these used 2.2 vCPU-hours.", "Its runs, timed or not, include those on the perfect crystal."]}}